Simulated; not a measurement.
{"formula": "Ba3CaO4", "space_group": "Amm2", "property": "relaxed structure and formation energy", "method": {"name": "r²SCAN", "program": "dft", "known_error": "On oxides and halides in our tests, it missed measured formation enthalpies by 0.07 eV per atom and volumes by 1% on average. Its competing phases and elements may have used one too. Put on one zero, their energies agreed within 0.13 meV per atom in nine of ten, but about one magnetic run in fifty ended in another state."}, "notes": ["The hull is built from a list of measured and predicted phases of these elements, in the same method. Most of those were relaxed by a learned potential and then loosely by DFT, which in a few left the potential's cell as it was.", "A label such as Ba1 counts that element's sites, in the structure's order.", "The formation energy is relative to bcc Ba, fcc Ca and O₂ molecules.", "The gap in r²SCAN is typically 20 to 30% too narrow, by our tests."], "caution": "Some of these results are doubtful; see the notes after them.", "values": {"formation_energy_eV_per_atom": -2.771, "energy_above_hull_meV_per_atom": 103, "cohesive_energy_eV_per_atom": 5.22, "band_gap_eV": 2.78, "gap_is_direct": true, "least_direct_gap_eV": 2.78, "density_g_per_cm3": 5.34, "volume_Å3_per_atom": 20.07, "magnetic_order": "none", "dimensions_of_bonding": 3, "is_polar": true, "nearest_neighbours_Å": {"Ca–O": 2.24, "Ba–O": 2.66}, "neighbours": {"Ba1": "6 O (2 at 2.66, 2 at 2.73 and 2 at 2.82 Å) [BaO₆ octahedron, angles 75 to 106°]", "Ba2": "6 O at 2.69 to 2.80 Å [BaO₆ octahedron, angles 82 to 98°]", "Ca": "4 O (2 at 2.24 and 2 at 2.67 Å, the nearest two 100° apart) [CaO₄, with angles of 93, 100 and 169°; 2 more O at 3.27 Å]", "O1": "2 Ca at 2.67 Å and 4 Ba (2 at 2.70 and 2 at 2.80 Å)", "O2": "6 Ba (2 at 2.66 and 4 at 2.75 Å)", "O3": "1 Ca at 2.24 Å and 4 Ba (2 at 2.69, 1 at 2.73 and 1 at 2.82 Å)"}, "shortest_distances_of_other_pairs_Å": {"Ba–Ca": 3.67, "Ba–Ba": 3.81}, "lowest_mixture_of_other_formulas": [{"formula": "BaO", "space_group": "Fm-3m", "share_of_atoms": 0.75, "formation_energy_eV_per_atom": -2.759, "structure_is_from": "the Materials Project"}, {"formula": "CaO", "space_group": "Fm-3m", "share_of_atoms": 0.25, "formation_energy_eV_per_atom": -3.219, "structure_is_from": "the Materials Project"}], "energy_above_that_mixture_meV_per_atom": 103}, "structure": {"cell": {"a": 5.317, "b": 7.775, "c": 7.768}, "sites": [["Ba", "2a", 0, 0, 0], ["Ba", "4e", 0.5, 0.2499, 0.246], ["Ca", "2a", 0, 0, 0.4725], ["O", "2b", 0.5, 0, 0.5049], ["O", "2b", 0.5, 0, 0.9955], ["O", "4d", 0, 0.2205, 0.2879]], "relaxed_in": "r²SCAN", "before_relaxation": {"source": "a calculated one from the Open Quantum Materials Database", "space_group": "Amm2", "cell": {"a": 5.341, "b": 7.778, "c": 7.773}, "sites": [["Ba", "2a", 0, 0, 0], ["Ba", "4e", 0.5, 0.25, 0.2465], ["Ca", "2a", 0, 0, 0.4731], ["O", "2b", 0.5, 0, 0.5052], ["O", "2b", 0.5, 0, 0.9975], ["O", "4d", 0, 0.2197, 0.2878]]}}, "notes_on_the_results": {"notes": ["A learned potential took the relaxation's first steps, and DFT finished it. Its relaxation looked for no distortion of lower symmetry, except any that an order of spins or orbitals brings. A separate calculation of its harmonic phonons, in the same method, gave an imaginary mode. That may mean that the crystal would distort at 0 K. These values are for the structure as given.", "Through its 6 O, Ba1 shares edges with 8 Ba and 1 Ca, and corners with 6 Ba (Ba–O–Ba 165 to 179°) and 2 Ca. Through its 6 O, Ba2 shares edges with 8 Ba and 2 Ca, and corners with 6 Ba (Ba–O–Ba 163 to 180°) and 2 Ca. Through its 4 O, Ca shares edges with 5 Ba, and corners with 6 Ba and 2 Ca (Ca–O–Ca 169°).", "Another structure of this formula, one from the Materials Project in space group Pm-3m, lies 31 meV per atom above the crystal.", "No moments survive from a start with parallel spins.", "The band gap is direct, at Γ."]}, "run_times": {"relaxation_and_ground_state": ["The learned potential PET-MAD, first guess at the structure, which DFT may not use (8 atoms): 15 s on 4 vCPUs (AMD EPYC).", "r²SCAN single point, 2 runs (8 atoms): 8 s (54 k-points, spin-polarised) and 11 s (250 k-points) on 4 vCPUs (AMD EPYC).", "r²SCAN relaxation (8 atoms, 54 k-points, 5 steps): 11 s on 4 vCPUs (AMD EPYC).", "r²SCAN single point with band energies, 2 runs (8 atoms, 54 k-points): 7 s (bands at 10 k-points) and 13 s (bands at 79 k-points) on 4 vCPUs (AMD EPYC).", "Together these used 4.3 vCPU-minutes."]}}